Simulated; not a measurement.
{"formula": "ScV2Al20", "space_group": "Fd-3m", "property": "dilute substitutional solute", "of": {"solute": "S"}, "method": {"name": "r²SCAN supercell, relaxed in a fixed cell and corrected for its strain", "program": "dft", "known_error": "In pure non-magnetic metals, plain r²SCAN missed 22 measured heats of solution by 0.13 eV on average and up to 0.5, 32 changes of volume by 0.6 Å³ and up to 3.8, with transition metals' the worst, and 18 bindings with a vacancy by 0.07 eV and up to 0.2, and all three heats at saturation were 0.3 to 0.7 eV too high; no compound was checked."}, "notes": ["One atom of S took the place of one of Al or Sc or V in a supercell of 92 atoms that repeats every 10.1 Å, and the atoms were relaxed in the fixed cell. Each of five unlike sites was calculated.", "An element's sites are numbered in the order in which the structure lists them."], "values": {"replaces": "Al", "site": ["Al", "16c", 0, 0, 0], "heat_of_solution_from_its_element_eV": -0.29, "chemical_potential_of_the_replaced_atom_for_that_heat_from_its_element_eV": 0.0, "heat_of_solution_at_saturation_eV": 2.16, "change_of_volume_Å3_per_solute_atom": 11.1}, "structure": {"origin_choice": 2, "cell": {"a": 14.323}, "sites": [["Sc", "8a", 0.125, 0.125, 0.125], ["V", "16d", 0.5, 0.5, 0.5], ["Al", "16c", 0, 0, 0], ["Al", "48f", 0.4862, 0.125, 0.125], ["Al", "96g", 0.0594, 0.0594, 0.3244]], "relaxed_in": "r²SCAN", "starting_structure": "a measured one from the Crystallography Open Database"}, "ground_state": {"method": "r²SCAN", "program": "dft", "energy_above_hull_meV_per_atom": 17, "magnetic_order": "none"}, "notes_on_the_results": {"notes": ["Its heat of solution on Al1 is −0.29 eV, counted from orthorhombic S₈ (space group Fddd), so dissolving it gives off heat. That is for the growth of the host that favours the solute most, with a chemical potential, counted from the element at 0 K, of 0.00 eV for Al, in equilibrium with elemental Al. The heat would be −0.02 eV on Sc, 0.54 eV on Al3, 1.16 eV on Al2 and 1.78 eV on V, in the growth that favours each. At saturation the heat on Al1 is 2.16 eV, with chemical potentials, counted from the elements at 0 K, of −2.45 eV for S and 0.00 eV for Al, in equilibrium with elemental Al, solid ScAl₃ from the Materials Project and solid Sc₅S₆ from Alexandria. That heat depends on how stable solid Sc₅S₆ really is, for which only a predicted structure was used. The higher the heat at saturation, the less dissolves.", "With the S on Al1, relaxing moves the nearest atoms: 12 Al by between 0.03 Å inwards and 0.25 Å outwards; 2 Sc by 0.12 to 0.29 Å outwards. The S ends 1.15 Å off the site, and as nearest neighbours has 3 Al at 2.31 to 2.57 Å and 1 Sc at 2.61 Å. By the cell's stress and the host's bulk modulus, each atom of S would swell the crystal by 11.1 Å³, or 70% of a mean atom's volume. For the fixed cell's strain, 0.02 eV has been taken off its energy there. For a large misfit, larger cells changed the heats by up to 0.2 eV in our three tests, and may change them by more. This state has no moments, and no run started with one on the solute.", "On Sc the S would change the volume by +8.8 Å³, and has 16 Al at 2.61 to 3.17 Å. On Al3 it would change the volume by +3.0 Å³, and has 1 V at 2.50 Å, 11 Al at 2.51 to 3.59 Å and 1 Sc at 3.72 Å. On Al2 it would change the volume by +1.7 Å³, ends 0.58 Å off the site, and has 4 Al at 2.45 Å and 2 V at 2.49 Å. On V it would change the volume by +17.4 Å³, ends 0.83 Å off the site, and has 3 Al at 2.19 Å.", "No site between the atoms was calculated. Each cell was relaxed again after the S had been pushed 0.3 Å off its place, so that no symmetry could hold it. That lowered the cell's energy by 1.18 eV for the lone S on Al1 and 0.67 eV for the lone S on V, and the results above are for those forms. A lower form may still have been missed. Zero-point motion and the entropy of vibrations are left out."]}, "run_times": {"this_property": ["Choice of a supercell: 2 s on 16 vCPUs (AMD EPYC).", "r²SCAN single point, 17 runs: from 14 s (46 atoms, 192 k-points) to 3.1 min (92 atoms, 96 k-points) on 16 vCPUs, summing to 21 min.", "r²SCAN relaxation in a fixed cell, 17 runs (92 atoms, 18 k-points): from 19 s (3 steps) to 2.6 min (6 steps) on 16 vCPUs, summing to 16 min.", "Together these used 9.8 vCPU-hours.", "Its runs, timed or not, include those on the perfect crystal, but not any shared ones behind its elements' energies and its competing phases."]}}